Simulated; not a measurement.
{"formula": "SnSe", "space_group": "Pnma", "property": "an insulator's band gap by Slater's half-occupation idea, a semilocal stand-in for GW", "method": {"name": "the DFT-1/2 method, starting from the crystal as relaxed in r²SCAN+rVV10", "program": "VASP 6.6.1; Quantum ESPRESSO 7.5 for the free atoms' tabulated potentials", "run_in": "PBEsol-1/2", "in_general": "Ferreira, Marques and Teles's method (2008) adds to PBEsol the change in an atom's potential on losing half an electron, cut off to give the widest gap. It is self-consistent, without spin–orbit coupling. Against Tran and Blaha's measured gaps (2017), ours average 0.3 eV too wide for 32 semiconductors (at worst 1.0), and too narrow for five wide-gap oxides (0.5), seven wide-gap halides (1.0), and copper(I) oxide and halides (0.9). Quantum ESPRESSO's atomic code gives that change in the potential, and VASP the levels. Our own scripts trim the change, add it to the PAW data, choose the shells and radii, and find the band edges.", "caveats": ["Its base functional and its rule for d shells were kept here partly because the alternatives overshot measured gaps further, and this crystal may have been among those compared."]}, "values": {"band_gap_in_PBEsol-1/2_in_eV": 1.54, "excess_of_the_least_direct_gap_over_the_band_gap_in_PBEsol-1/2_in_eV": 0.2}, "structure": {"cell": {"a": 11.528, "b": 4.121, "c": 4.576}, "sites": [["Sn", "4c", 0.1179, 0.25, 0.1161], ["Se", "4c", 0.3536, 0.25, 0.0145]], "relaxed_in": "r²SCAN+rVV10", "starting_structure": "a calculated one from the Materials Project"}, "notes_on_the_results": {"notes": ["Band gap in PBEsol-1/2, by VASP, on the structure that r²SCAN+rVV10 gave: 1.54 eV, indirect, from a point near k = (0, 0, 0.34) to a point near k = (0, 0.36, 0). The least direct gap is 1.73 eV, at a point near k = (0, 0.34, 0). Here k is in the reciprocal axes of the conventional cell.", "In plain PBEsol, the valence top's projection on the atoms' orbitals is 64% Se p and 27% Sn s. Half an electron was taken from each of Se 4p and Sn 5s.", "The radii were scanned on a coarser k-mesh, where plain PBEsol gives a gap of 0.54 eV. With Se 4p's potential cut off at 1.67, 1.96 and 2.29 Å, the gap is 1.44, 1.57 and 1.44 eV, against 0.64 without it, so 1.96 Å was taken. With Sn 5s's potential cut off at 1.12, 1.31 and 1.53 Å, the gap is 1.53, 1.57 and 1.53 eV, against 1.31 without it, so 1.31 Å was taken.", "With the correction, the projection is 59% Se p and 34% Sn s at the valence top, and 60% Sn p and 18% Se s at the conduction bottom. The tin and lead chalcogenides that we tested have such a top too, and their gaps came out too wide by about 0.6 eV or more, partly for want of spin–orbit coupling.", "Band gap in r²SCAN+rVV10 itself, by our DFT code in the ground state: 0.87 eV, indirect, from a point near k = (0, 0, 0.33) to a point near k = (0, 0.32, 0)."], "on_the_method": {"caveats": ["With the correction, the projection is 59% Se p and 34% Sn s at the valence top, and 60% Sn p and 18% Se s at the conduction bottom. The tin and lead chalcogenides that we tested have such a top too, and their gaps came out too wide by about 0.6 eV or more, partly for want of spin–orbit coupling."]}}, "run_times": {"this_calculation": ["VASP, PBEsol-1/2 ground state and band-edge search, with the coarser runs that choose the correction (8 atoms, 48 k-points): 3.4 min on 16 vCPUs (AMD EPYC)."]}}